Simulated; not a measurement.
{"formula": "Na6OsO6", "space_group": "R-3", "property": "relaxed structure and formation energy", "method": {"name": "r²SCAN", "program": "dft", "known_error": "On oxides and halides in our tests, it missed measured formation enthalpies by 0.07 eV per atom and volumes by 1% on average. Its competing phases and elements may have used any of our builds. Put on one zero, their energies agreed within 0.13 meV per atom in nine of ten, but about one magnetic run in fifty ended in another state."}, "notes": ["A learned potential took the relaxation's first steps, and DFT finished it. No distortion of lower symmetry was looked for, except any that an order of spins or orbitals brings, so the crystal may be unstable against one.", "The values with spin–orbit coupling rest on a further run, with no atom moved and the spins started along c. All the others leave it out.", "The hull is built from a list of measured and predicted phases of these elements, in the same method. Most of those were relaxed by a learned potential and then loosely by DFT, which in a few left the potential's cell as it was.", "In our tests the cohesive energies of 22 transition metals missed by 0.4 eV per atom on average, and a compound carries its elements' errors in proportion.", "The formation energy is relative to bcc Na, hcp Os and O₂ molecules.", "Our list of phases has no other structure of this formula, so none was compared.", "Its gap is called direct or indirect in the zone of the magnetic cell, which is twice as large as the crystal's primitive cell and folds its bands.", "The magnetic orders were compared without spin–orbit coupling, which is strong on Os, and can change which is lowest.", "r²SCAN can choose the wrong magnetic order, or give one to a crystal that really has none."], "caution": "Some of these results are doubtful; see the notes after them.", "structure": {"cell": {"a": 8.82, "c": 7.362}, "sites": [["Na", "18f", 0.0471, 0.2609, 0.6695], ["Os", "3a", 0, 0, 0], ["O", "18f", 0.0447, 0.1978, 0.1549]], "relaxed_in": "r²SCAN", "before_relaxation": {"source": "a calculated one, made by putting other elements into a structure from the Materials Project or the Crystallography Open Database and relaxing it with the learned potential PET-OMat", "space_group": "R-3", "cell": {"a": 8.901, "c": 7.715}, "sites": [["Na", "18f", 0.0478, 0.2602, 0.6751], ["Os", "3a", 0, 0, 0], ["O", "18f", 0.0475, 0.1991, 0.1499]]}}, "values": {"formation_energy_eV_per_atom": -1.553, "energy_above_hull_meV_per_atom": 0, "cohesive_energy_eV_per_atom": 3.99, "band_gap_eV": 0.25, "gap_is_direct": true, "least_direct_gap_eV": 0.25, "density_g_per_cm3": 4.26, "volume_Å3_per_atom": 12.72, "magnetic_order": "antiferromagnetic", "kind_of_order_is_decided_in_this_method": true, "net_moment_μB_per_formula_unit": 0.0, "formation_energy_with_spin_orbit_eV_per_atom": -1.558, "band_gap_with_spin_orbit_eV": 0.22, "dimensions_of_bonding": 3, "is_polar": false, "nearest_neighbours_Å": {"Os–O": 1.95, "Na–O": 2.25}, "neighbours": {"Na": "5 O at 2.25 to 2.52 Å [distorted NaO₅ square pyramid]", "Os": "6 O at 1.95 Å [OsO₆ octahedron]", "O": "1 Os at 1.95 Å and 5 Na at 2.25 to 2.52 Å"}, "shortest_distances_of_other_pairs_Å": {"Na–Na": 2.93, "Na–Os": 3.19}, "lowest_mixture_of_other_formulas": [{"formula": "Na5OsO6", "space_group": "C2/m", "share_of_atoms": 0.462, "formation_energy_eV_per_atom": -1.619, "structure_is_from": "the Materials Project"}, {"formula": "Na3OsO4", "space_group": "P2/c", "share_of_atoms": 0.308, "formation_energy_eV_per_atom": -1.6, "structure_is_by_analogy": true}, {"formula": "Na2O", "space_group": "Fm-3m", "share_of_atoms": 0.231, "formation_energy_eV_per_atom": -1.356, "structure_is_from": "the Materials Project"}], "energy_above_that_mixture_meV_per_atom": -1}, "notes_on_the_results": {"notes": ["Through its 5 O, Na shares edges with 6 Na and 2 Os, and corners with 8 Na (Na–O–Na 85 to 165°) and 1 Os. Through its 6 O, Os shares edges with 12 Na, and corners with 6 Na.", "In its magnetic order, a distortion strains the crystal by up to 0.4% and shifts atoms by up to 0.03 Å, which is averaged out in the structure that is given. Before that averaging, Os has 6 O (4 at 1.93 and 2 at 1.99 Å).", "Spin–orbit coupling changes the gap by at most a third, and on average narrows the direct gaps by under a third of the least one, so the bands are taken not to be inverted by it.", "Without a U, the gap in r²SCAN of a compound with moments on an open d shell can be several times too narrow."]}, "run_times": {"relaxation_and_ground_state": ["r²SCAN single point, 5 runs (13 atoms): from 5 s (4×4×4 k-mesh, spin-polarised) to 18 s (100 k-points, spin-polarised, light settings) on 4 vCPUs, summing to 61 s.", "r²SCAN single point, 11 runs (spin-polarised): from 5 s (26 atoms, 4×4×4 k-mesh, light settings) to 48 s (26 atoms, 140 k-points) on 16 vCPUs, summing to 3.9 min.", "r²SCAN relaxation, 2 runs (spin-polarised): 9 s (13 atoms, 275 k-points, 4 steps) and 2.8 min (26 atoms, 147 k-points, 10 steps) on 16 vCPUs.", "r²SCAN single point with band energies, 3 runs (26 atoms, spin-polarised): from 18 s (40 k-points, bands at 17 k-points) to 2.2 min (140 k-points, bands at 254 k-points) on 16 vCPUs, summing to 3.2 min.", "r²SCAN+SOC single point with band energies, 2 runs (26 atoms, 40 k-points): 32 s (with a search for the band edges over many further k-points) and 74 s (bands at 17 k-points) on 16 vCPUs.", "Together these used 3.2 vCPU-hours."]}}